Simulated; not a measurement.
{"formula": "Ca5Sn2N6", "space_group": "C2/m", "property": "Mössbauer parameters", "of": {"nucleus": "119Sn"}, "method": {"name": "r²SCAN", "program": "dft", "known_error": "In our tests its isomer shifts missed 27 measured ones by 0.12 mm/s on average, and its splittings were typically a quarter off, and too large for tin(II)."}, "notes": ["The parameters are for atoms at rest. Velocities are for the γ ray of 23.87 keV. The splitting has the sign of eQVzz, for the excited level's tabulated quadrupole moment Q of −132 mb (Stone, IAEA, INDC(NDS)-0833, 2021). A site's number counts its element's sites in the structure's order.", "The isomer shift is against CaSnO₃ or SnO₂, from the density at the nucleus by a straight line that is fitted to the measured shifts of 27 sites. How well it ranks similar crystals hasn't been tested.", "Spin–orbit coupling is left out, which can move the gradients at and beside Sn. In our tests it moved some heavy elements' by next to nothing, and Bi's in Bi₂Se₃ by over half.", "The remaining notes are on the crystal's structure and ground state.", "The gap in r²SCAN is typically 20 to 30% too narrow, by our tests."], "caution": "The crystal's structure or ground state is in some doubt; see the notes after the results.", "values": {"sites": {"Sn1": {"isomer_shift_mm_per_s": 1.06, "quadrupole_splitting_mm_per_s": -1.3, "Vzz_1e21_V_per_m2": 15.3, "asymmetry": 0.4, "Vzz_axis": "at 88° to its shortest bond (to N)"}, "Sn2": {"isomer_shift_mm_per_s": 1.05, "quadrupole_splitting_mm_per_s": -1.17, "Vzz_1e21_V_per_m2": 13.9, "asymmetry": 0.26, "Vzz_axis": "towards a neighbouring N"}}, "mean_isomer_shift_mm_per_s": 1.06}, "structure": {"cell": {"a": 6.545, "b": 10.809, "c": 12.191, "beta": 93.76}, "sites": [["Ca", "4g", 0, 0.2343, 0], ["Ca", "4h", 0, 0.2546, 0.5], ["Ca", "4i", 0.0747, 0, 0.7188], ["Ca", "8j", 0.0434, 0.3266, 0.7579], ["Sn", "4i", 0.2938, 0, 0.4392], ["Sn", "4i", 0.3056, 0, 0.9366], ["N", "4i", 0.3784, 0, 0.1056], ["N", "4i", 0.3921, 0, 0.6085], ["N", "8j", 0.1756, 0.1578, 0.3689], ["N", "8j", 0.2113, 0.1627, 0.8634]], "relaxed_in": "r²SCAN", "starting_structure": "a guess, made by putting other elements into another crystal's structure, and relaxing or resizing it with learned potentials"}, "ground_state": {"method": "r²SCAN", "program": "dft", "energy_above_hull_meV_per_atom": 98, "magnetic_order": "none"}, "notes_on_the_results": {"notes": ["By Löwdin's projections, Sn1's valence shell holds 0.96 s and 1.93 p electrons, of which the p orbital along the axis of Vzz holds 0.64 electrons, and the two across it 0.65 each on average; Sn2's valence shell holds 0.97 s and 1.93 p electrons, of which the p orbital along the axis of Vzz holds 0.63 electrons, and the two across it 0.65 each on average. These counts move charge from anions to cations, so they compare only between sites with like neighbours, and to about 0.03 electron. In our tests an imbalance of under 0.2 electron followed the gradient poorly. In a few test crystals an s electron was worth about +3.6 mm/s of shift, and a p electron −0.4.", "The remaining notes are on the crystal's structure and ground state.", "Learned potentials relaxed some other structures of this formula and put them higher, and DFT didn't calculate them, so one may still be lower."]}, "run_times": {"this_property": ["r²SCAN single point with electric field gradients (26 atoms, 108 k-points): 13 s on 16 vCPUs (AMD EPYC).", "r²SCAN single point (26 atoms, 108 k-points): 22 s on 16 vCPUs (Intel Xeon).", "Together these used 9.3 vCPU-minutes."]}}